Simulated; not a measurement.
{"formula": "KNbMoO6", "space_group": "P3", "property": "orbital make-up of the electronic states", "method": {"name": "r²SCAN, with Löwdin's projections of the states", "program": "our DFT code", "known_error": "In our tests on 61 crystals, our DFT code and VASP agreed within 0.05 eV on a centre and 1 point on a share nine times in ten, but another choice of orbitals often changes a share by 10 to 60% of itself, and typically moves a centre by 0.1 eV, or by 0.3 for an early metal's d and 0.7 for a metal's p."}, "notes": ["Our DFT code projects the states on free atoms' orbitals, made orthogonal by Löwdin's method, and our own script averages over energy, so counts and shares are approximate.", "A shell's centre is the mean energy of the middle 80% of its filled states, over all its element's atoms, and its marks are the means around their 10% and 90% points. Its count includes its share of the bonds, so a formally empty shell has one too.", "What a shell has below the lowest energy that is counted, as in the 2s bands of N, O and F, is left out, so its count can be short.", "Energies are from the valence-band top, and states are counted down to −12 eV, or −17 for K 3p. A shell may have gaps between its marks, so its centre is a mean and needn't be a level. Weight in a distant band can pull a mark far out, and the centre too.", "The shares of the highest filled and the lowest empty state are means over any states that are degenerate with them. Those within 0.3 eV can differ, since a flatter band nearby can outweigh that state.", "The rest of the states lies in shells that aren't named, such as most elements' outer s, or in no orbital, as between the atoms. Most metals' empty p shells aren't projected on, so their neighbours' counts and shares take in part of that weight.", "The remaining notes are on the crystal's structure and ground state.", "In a wide-gap oxide of Ti, V, Nb, Ta, Mo or W, the gap in r²SCAN is typically 0 to 15% below the measured edge of absorption, by our tests."], "structure": {"cell": {"a": 5.273, "c": 5.829}, "sites": [["K", "1a", 0, 0, 0], ["Nb", "1b", "1/3", "2/3", 0.4422], ["Mo", "1c", "2/3", "1/3", 0.5413], ["O", "3d", 0.3959, 0.0041, 0.6834], ["O", "3d", 0.4012, 0.3855, 0.3065]], "relaxed_in": "r²SCAN", "starting_structure": "a calculated one from the Alexandria database"}, "values": {"filled_shells": {"K 3p": {"electrons_per_atom": 6.0, "centre_eV": -10.25, "lower_mark_eV": -10.3, "upper_mark_eV": -10.2}, "Nb 4d": {"electrons_per_atom": 2.5, "centre_eV": -2.88, "lower_mark_eV": -4.5, "upper_mark_eV": -1.0}, "Mo 4d": {"electrons_per_atom": 3.3, "centre_eV": -3.81, "lower_mark_eV": -4.6, "upper_mark_eV": -2.0}, "O 2p": {"electrons_per_atom": 4.8, "centre_eV": -1.74, "lower_mark_eV": -4.1, "upper_mark_eV": -0.2}}, "shares_within_0.3_eV_of_the_valence_band_top_percent": {"O 2p": 96, "Nb 4d": 1, "Mo 4d": 1, "the rest": 3}, "shares_within_0.3_eV_of_the_conduction_band_bottom_percent": {"Mo 4d": 57, "O 2p": 28, "Nb 4d": 10, "the rest": 5}, "shares_of_the_highest_filled_state_percent": {"O 2p": 95, "Mo 4d": 1, "Nb 4d": 1, "the rest": 3}, "shares_of_the_lowest_empty_state_percent": {"Mo 4d": 55, "O 2p": 25, "Nb 4d": 16, "the rest": 4}}, "ground_state": {"method": "r²SCAN", "program": "our DFT code", "energy_above_hull_meV_per_atom": 48, "magnetic_order": "none"}, "notes_on_the_results": {"notes": ["The highest energy at which K 3p holds most of the states is −10.19 eV, and the next band begins 5.45 eV above that."]}, "run_times": {"this_property": ["Our DFT code, r²SCAN single point with density of states (9 atoms, 180 k-points, 1,440-point k-mesh for the density of states): 9 s on 16 vCPUs (AMD EPYC)."]}}